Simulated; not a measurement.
{"formula": "KAuS5", "space_group": "Ibam", "property": "self-trapping of a carrier as a small polaron", "of": {"carrier": "hole"}, "method": {"name": "r²SCAN supercell at one k-point, searched from several distortions in PBEsol, with the carrier's self-interaction avoided by taking its energy from an orbital of the distorted, neutral cell and its forces from a run with a twentieth of it", "program": "VASP 6.6.1, with our DFT code for the permittivities", "known_error": "In 34 cases in oxides and halides, of which only three were free holes, it agreed with measurement on whether a carrier traps itself."}, "notes": ["A starting distortion around a single atom was calculated for Au and S, and for no other element.", "Only a few of the crystal's bonds and sites were distorted, so a trap elsewhere isn't ruled out.", "The values leave out spin–orbit coupling.", "The remaining notes are on the crystal's structure and ground state.", "The gap in r²SCAN is typically 20 to 30% too narrow, by our tests."], "structure": {"cell": {"a": 8.463, "b": 10.869, "c": 15.601}, "sites": [["K", "4a", 0, 0, 0.25], ["K", "4d", 0.5, 0, 0], ["Au", "8g", 0, 0.3633, 0.25], ["S", "8j", 0.0669, 0.161, 0], ["S", "16k", 0.2006, 0.3608, 0.1493], ["S", "16k", 0.2086, 0.1795, 0.1072]], "relaxed_in": "r²SCAN", "starting_structure": "a measured one from the Crystallography Open Database"}, "values": {"trapping_energy_eV": 0.0}, "ground_state": {"method": "r²SCAN", "program": "our DFT code", "energy_above_hull_meV_per_atom": 0, "magnetic_order": "none"}, "notes_on_the_results": {"notes": ["The supercell has 56 atoms, and its images lie 10.4 Å apart. In that cell, at one mean-value k-point, away from Γ, VASP relaxed six starting distortions with PBEsol, in which none bound the hole, and then the likeliest of them with r²SCAN. In r²SCAN, at that k-point, the undistorted cell's highest filled orbital is 52% on S and 46% on Au, counting only what lies within spheres about the atoms.", "No self-trapped hole was found. From the likeliest starting structure it spread too far to count as localised in both functionals, even when the forces that it exerts on the atoms were artificially increased. So the trapping energy is given as 0. A large polaron, wider than the cell, isn't ruled out."]}, "run_times": {"this_property": ["Our DFT code, r²SCAN single point (28 atoms, 16 k-points): 8 s on 4 vCPUs (AMD EPYC).", "Our DFT code, r²SCAN DFPT Γ-point phonons, permittivity and Born charges with their ground state (28 atoms, 24 k-points, further k-points of its own for the field's response): 2.3 min on 16 vCPUs (AMD EPYC).", "pydefect, finite-size charge corrections: 3 s on 4 vCPUs (AMD EPYC)."]}}